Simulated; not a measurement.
{"series": "A radical breaks one of a surface atom's bonds (the etchant: H; the surface: amorphous SiO₂ with 4.1 OH per nm²; the site: 1; the bond: to *O (a back bond); the atom's end groups: F₂; the atom's bonds to the solid: 2; the earlier steps: 1 × HF)", "what_changes": "the atom that the radical attacks", "about": "These values are gathered from the members' own records, and the series may have further members that aren't given here. A pair of members is compared in the methods that have both. The methods disagree on it if two put it in opposite orders, each by more than any stated margin, and it's otherwise too close to tell if one is within that margin. Signs are counted likewise. A percentage is null where the mean size is within the margin. Agreement between methods doesn't show that they're right.", "quantities": [{"quantity": "the barrier from the lowest earlier minimum on the surface to the saddle, in eV", "methods_and_checks": ["Plane-wave PAW DFT on slabs in VASP 6.6.1, with no zero-point terms. A learned potential proposed the structures, r²SCAN+rVV10 converged them, and any other method is a single point on those. For five abstractions of H from silanes and germane by H or Br atoms in the gas, whose measured activation energies are 0.03 to 0.22 eV, r²SCAN+rVV10 and HSE06-D3(BJ) gave no barrier, and CCSD(T) on r²SCAN+rVV10's paths was 67% too low, so all missed our mark. The highest step of one atom's removal didn't predict the measured activation energies of eight whole etches of Si and SiO₂, and missed our mark. Three of those, all by halogens or their atoms, had a stage for which no path to a stable product was found, and the other five were off by 0.8 eV on average (about 80%). These checks, and any counts of repeated searches, are from calculations in our DFT code, another code. The quickest 26 of 28 steps that were searched afresh in both codes had the same sort of outcome, though in one a search found only a part of the path. Their r²SCAN+rVV10 barriers and other energies differed by a mean 0.018 eV (under 2%), and by at most 0.05 eV but for two reaction energies (0.13 and 0.28 eV), whose searches probably found different products. The other 2 weren't compared. RPBE has no dispersion term, so can put a state that dispersion binds, as it does a large adsorbed molecule, far too high. The methods' agreement is therefore also counted without it. A value “on a cluster” is a hybrid's on the slab, corrected to the named method on a cluster that is cut from it, and so isn't independent of that hybrid's."], "members": [{"member": "its neighbour", "note": "Its own record lists a doubt. It counts from an adsorbed form off the path, in which the gas lies 5.4 Å from the nearest of the surface's reacting atoms, and 0.21 eV of it in r²SCAN+rVV10 is only the rise from there to the path's start.", "r²SCAN+rVV10": 1.46, "CCSD(T) on a cluster": 1.79, "HSE06-D3(BJ)": 1.52, "rev-vdW-DF2": 1.26, "RPBE": 1.33, "ωB97M-V on a cluster": 1.69}, {"member": "the reacting one", "note": "Its own record lists a doubt.", "r²SCAN+rVV10": 2.08, "CCSD(T) on a cluster": 2.44, "HSE06-D3(BJ)": 2.23, "rev-vdW-DF2": 1.83, "RPBE": 1.73, "ωB97M-V on a cluster": 2.28}], "agreement": {"margin": 0.03, "all methods but CCSD(T) on a cluster and RPBE and ωB97M-V on a cluster": {"on_each_member's_sign": {"agree": 2, "disagree": 0}, "on_each_pair's_order": {"agree": 1, "disagree": 0}}, "all methods": {"on_each_member's_sign": {"agree": 2, "disagree": 0}, "on_each_pair's_order": {"agree": 1, "disagree": 0}}, "HSE06-D3(BJ) against r²SCAN+rVV10": {"on_each_member's_sign": {"agree": 2, "disagree": 0}, "on_each_pair's_order": {"agree": 1, "disagree": 0}, "mean_difference": 0.105, "mean_absolute_difference_as_percent_of_the_mean_size": 5.9, "mean_absolute_difference_in_changes_between_members_as_percent_of_their_mean_size": 14.5}, "rev-vdW-DF2 against r²SCAN+rVV10": {"on_each_member's_sign": {"agree": 2, "disagree": 0}, "on_each_pair's_order": {"agree": 1, "disagree": 0}, "mean_difference": -0.225, "mean_absolute_difference_as_percent_of_the_mean_size": 12.7, "mean_absolute_difference_in_changes_between_members_as_percent_of_their_mean_size": 8.1}, "CCSD(T) on a cluster against r²SCAN+rVV10": {"on_each_member's_sign": {"agree": 2, "disagree": 0}, "on_each_pair's_order": {"agree": 1, "disagree": 0}, "mean_difference": 0.345, "mean_absolute_difference_as_percent_of_the_mean_size": 19.5, "mean_absolute_difference_in_changes_between_members_as_percent_of_their_mean_size": 4.8}, "RPBE against r²SCAN+rVV10": {"on_each_member's_sign": {"agree": 2, "disagree": 0}, "on_each_pair's_order": {"agree": 1, "disagree": 0}, "mean_difference": -0.24, "mean_absolute_difference_as_percent_of_the_mean_size": 13.6, "mean_absolute_difference_in_changes_between_members_as_percent_of_their_mean_size": 35.5}, "ωB97M-V on a cluster against r²SCAN+rVV10": {"on_each_member's_sign": {"agree": 2, "disagree": 0}, "on_each_pair's_order": {"agree": 1, "disagree": 0}, "mean_difference": 0.215, "mean_absolute_difference_as_percent_of_the_mean_size": 12.1, "mean_absolute_difference_in_changes_between_members_as_percent_of_their_mean_size": 4.8}}}, {"quantity": "the largest rise on the whole way from the reactants to the products, any desorption included, in eV", "methods_and_checks": ["Plane-wave PAW DFT on slabs in VASP 6.6.1, with no zero-point terms. A learned potential proposed the structures, r²SCAN+rVV10 converged them, and any other method is a single point on those. For five abstractions of H from silanes and germane by H or Br atoms in the gas, whose measured activation energies are 0.03 to 0.22 eV, r²SCAN+rVV10 and HSE06-D3(BJ) gave no barrier, and CCSD(T) on r²SCAN+rVV10's paths was 67% too low, so all missed our mark. The highest step of one atom's removal didn't predict the measured activation energies of eight whole etches of Si and SiO₂, and missed our mark. Three of those, all by halogens or their atoms, had a stage for which no path to a stable product was found, and the other five were off by 0.8 eV on average (about 80%). These checks, and any counts of repeated searches, are from calculations in our DFT code, another code. The quickest 26 of 28 steps that were searched afresh in both codes had the same sort of outcome, though in one a search found only a part of the path. Their r²SCAN+rVV10 barriers and other energies differed by a mean 0.018 eV (under 2%), and by at most 0.05 eV but for two reaction energies (0.13 and 0.28 eV), whose searches probably found different products. The other 2 weren't compared. RPBE has no dispersion term, so can put a state that dispersion binds, as it does a large adsorbed molecule, far too high. The methods' agreement is therefore also counted without it. A value “on a cluster” is a hybrid's on the slab, corrected to the named method on a cluster that is cut from it, and so isn't independent of that hybrid's."], "members": [{"member": "its neighbour", "note": "Its own record lists a doubt. It counts from an adsorbed form off the path, in which the gas lies 5.4 Å from the nearest of the surface's reacting atoms, and 0.21 eV of it in r²SCAN+rVV10 is only the rise from there to the path's start.", "r²SCAN+rVV10": 1.46, "CCSD(T) on a cluster": 1.79, "HSE06-D3(BJ)": 1.52, "rev-vdW-DF2": 1.26, "RPBE": 1.45, "ωB97M-V on a cluster": 1.69}, {"member": "the reacting one", "note": "Its own record lists a doubt.", "r²SCAN+rVV10": 2.08, "CCSD(T) on a cluster": 2.44, "HSE06-D3(BJ)": 2.23, "rev-vdW-DF2": 1.83, "RPBE": 1.84, "ωB97M-V on a cluster": 2.28}], "agreement": {"margin": 0.03, "all methods but CCSD(T) on a cluster and RPBE and ωB97M-V on a cluster": {"on_each_member's_sign": {"agree": 2, "disagree": 0}, "on_each_pair's_order": {"agree": 1, "disagree": 0}}, "all methods": {"on_each_member's_sign": {"agree": 2, "disagree": 0}, "on_each_pair's_order": {"agree": 1, "disagree": 0}}, "HSE06-D3(BJ) against r²SCAN+rVV10": {"on_each_member's_sign": {"agree": 2, "disagree": 0}, "on_each_pair's_order": {"agree": 1, "disagree": 0}, "mean_difference": 0.105, "mean_absolute_difference_as_percent_of_the_mean_size": 5.9, "mean_absolute_difference_in_changes_between_members_as_percent_of_their_mean_size": 14.5}, "rev-vdW-DF2 against r²SCAN+rVV10": {"on_each_member's_sign": {"agree": 2, "disagree": 0}, "on_each_pair's_order": {"agree": 1, "disagree": 0}, "mean_difference": -0.225, "mean_absolute_difference_as_percent_of_the_mean_size": 12.7, "mean_absolute_difference_in_changes_between_members_as_percent_of_their_mean_size": 8.1}, "CCSD(T) on a cluster against r²SCAN+rVV10": {"on_each_member's_sign": {"agree": 2, "disagree": 0}, "on_each_pair's_order": {"agree": 1, "disagree": 0}, "mean_difference": 0.345, "mean_absolute_difference_as_percent_of_the_mean_size": 19.5, "mean_absolute_difference_in_changes_between_members_as_percent_of_their_mean_size": 4.8}, "RPBE against r²SCAN+rVV10": {"on_each_member's_sign": {"agree": 2, "disagree": 0}, "on_each_pair's_order": {"agree": 1, "disagree": 0}, "mean_difference": -0.125, "mean_absolute_difference_as_percent_of_the_mean_size": 7.1, "mean_absolute_difference_in_changes_between_members_as_percent_of_their_mean_size": 37.1}, "ωB97M-V on a cluster against r²SCAN+rVV10": {"on_each_member's_sign": {"agree": 2, "disagree": 0}, "on_each_pair's_order": {"agree": 1, "disagree": 0}, "mean_difference": 0.215, "mean_absolute_difference_as_percent_of_the_mean_size": 12.1, "mean_absolute_difference_in_changes_between_members_as_percent_of_their_mean_size": 4.8}}}, {"quantity": "the saddle's energy from the gas, in eV", "methods_and_checks": ["Plane-wave PAW DFT on slabs in VASP 6.6.1, with no zero-point terms. A learned potential proposed the structures, r²SCAN+rVV10 converged them, and any other method is a single point on those. For five abstractions of H from silanes and germane by H or Br atoms in the gas, whose measured activation energies are 0.03 to 0.22 eV, r²SCAN+rVV10 and HSE06-D3(BJ) gave no barrier, and CCSD(T) on r²SCAN+rVV10's paths was 67% too low, so all missed our mark. The highest step of one atom's removal didn't predict the measured activation energies of eight whole etches of Si and SiO₂, and missed our mark. Three of those, all by halogens or their atoms, had a stage for which no path to a stable product was found, and the other five were off by 0.8 eV on average (about 80%). These checks, and any counts of repeated searches, are from calculations in our DFT code, another code. The quickest 26 of 28 steps that were searched afresh in both codes had the same sort of outcome, though in one a search found only a part of the path. Their r²SCAN+rVV10 barriers and other energies differed by a mean 0.018 eV (under 2%), and by at most 0.05 eV but for two reaction energies (0.13 and 0.28 eV), whose searches probably found different products. The other 2 weren't compared. RPBE has no dispersion term, so can put a state that dispersion binds, as it does a large adsorbed molecule, far too high. The methods' agreement is therefore also counted without it. A value “on a cluster” is a hybrid's on the slab, corrected to the named method on a cluster that is cut from it, and so isn't independent of that hybrid's."], "members": [{"member": "its neighbour", "note": "Its own record lists a doubt.", "r²SCAN+rVV10": 1.35, "CCSD(T) on a cluster": 1.76, "HSE06-D3(BJ)": 1.5, "rev-vdW-DF2": 1.15, "RPBE": 1.45, "ωB97M-V on a cluster": 1.66}, {"member": "the reacting one", "note": "Its own record lists a doubt.", "r²SCAN+rVV10": 1.97, "CCSD(T) on a cluster": 2.41, "HSE06-D3(BJ)": 2.2, "rev-vdW-DF2": 1.72, "RPBE": 1.84, "ωB97M-V on a cluster": 2.25}], "agreement": {"margin": 0.03, "all methods but CCSD(T) on a cluster and RPBE and ωB97M-V on a cluster": {"on_each_member's_sign": {"agree": 2, "disagree": 0}, "on_each_pair's_order": {"agree": 1, "disagree": 0}}, "all methods": {"on_each_member's_sign": {"agree": 2, "disagree": 0}, "on_each_pair's_order": {"agree": 1, "disagree": 0}}, "HSE06-D3(BJ) against r²SCAN+rVV10": {"on_each_member's_sign": {"agree": 2, "disagree": 0}, "on_each_pair's_order": {"agree": 1, "disagree": 0}, "mean_difference": 0.19, "mean_absolute_difference_as_percent_of_the_mean_size": 11.4, "mean_absolute_difference_in_changes_between_members_as_percent_of_their_mean_size": 12.9}, "rev-vdW-DF2 against r²SCAN+rVV10": {"on_each_member's_sign": {"agree": 2, "disagree": 0}, "on_each_pair's_order": {"agree": 1, "disagree": 0}, "mean_difference": -0.225, "mean_absolute_difference_as_percent_of_the_mean_size": 13.6, "mean_absolute_difference_in_changes_between_members_as_percent_of_their_mean_size": 8.1}, "CCSD(T) on a cluster against r²SCAN+rVV10": {"on_each_member's_sign": {"agree": 2, "disagree": 0}, "on_each_pair's_order": {"agree": 1, "disagree": 0}, "mean_difference": 0.425, "mean_absolute_difference_as_percent_of_the_mean_size": 25.6, "mean_absolute_difference_in_changes_between_members_as_percent_of_their_mean_size": 4.8}, "RPBE against r²SCAN+rVV10": {"on_each_member's_sign": {"agree": 2, "disagree": 0}, "on_each_pair's_order": {"agree": 1, "disagree": 0}, "mean_difference": -0.015, "mean_absolute_difference_as_percent_of_the_mean_size": 6.9, "mean_absolute_difference_in_changes_between_members_as_percent_of_their_mean_size": 37.1}, "ωB97M-V on a cluster against r²SCAN+rVV10": {"on_each_member's_sign": {"agree": 2, "disagree": 0}, "on_each_pair's_order": {"agree": 1, "disagree": 0}, "mean_difference": 0.295, "mean_absolute_difference_as_percent_of_the_mean_size": 17.8, "mean_absolute_difference_in_changes_between_members_as_percent_of_their_mean_size": 4.8}}}, {"quantity": "the adsorption energy, in eV", "methods_and_checks": ["Plane-wave PAW DFT on slabs in VASP 6.6.1, with no zero-point terms. A learned potential proposed the structures, r²SCAN+rVV10 converged them, and any other method is a single point on those. For five abstractions of H from silanes and germane by H or Br atoms in the gas, whose measured activation energies are 0.03 to 0.22 eV, r²SCAN+rVV10 and HSE06-D3(BJ) gave no barrier, and CCSD(T) on r²SCAN+rVV10's paths was 67% too low, so all missed our mark. The highest step of one atom's removal didn't predict the measured activation energies of eight whole etches of Si and SiO₂, and missed our mark. Three of those, all by halogens or their atoms, had a stage for which no path to a stable product was found, and the other five were off by 0.8 eV on average (about 80%). These checks, and any counts of repeated searches, are from calculations in our DFT code, another code. The quickest 26 of 28 steps that were searched afresh in both codes had the same sort of outcome, though in one a search found only a part of the path. Their r²SCAN+rVV10 barriers and other energies differed by a mean 0.018 eV (under 2%), and by at most 0.05 eV but for two reaction energies (0.13 and 0.28 eV), whose searches probably found different products. The other 2 weren't compared. RPBE has no dispersion term, so can put a state that dispersion binds, as it does a large adsorbed molecule, far too high. The methods' agreement is therefore also counted without it. A value “on a cluster” is a hybrid's on the slab, corrected to the named method on a cluster that is cut from it, and so isn't independent of that hybrid's."], "members": [{"member": "its neighbour", "note": "Its own record lists a doubt.", "r²SCAN+rVV10": -0.11, "CCSD(T) on a cluster": -0.02, "HSE06-D3(BJ)": -0.03, "rev-vdW-DF2": -0.11, "RPBE": 0.12, "ωB97M-V on a cluster": -0.03}, {"member": "the reacting one", "note": "Its own record lists a doubt.", "r²SCAN+rVV10": -0.11, "CCSD(T) on a cluster": -0.02, "HSE06-D3(BJ)": -0.03, "rev-vdW-DF2": -0.11, "RPBE": 0.11, "ωB97M-V on a cluster": -0.03}], "agreement": {"margin": 0.03, "all methods but CCSD(T) on a cluster and RPBE and ωB97M-V on a cluster": {"on_each_member's_sign": {"agree": 0, "disagree": 0, "too_close_to_tell": 2}, "on_each_pair's_order": {"agree": 0, "disagree": 0, "too_close_to_tell": 1}}, "all methods": {"on_each_member's_sign": {"agree": 0, "disagree": 2}, "on_each_pair's_order": {"agree": 0, "disagree": 0, "too_close_to_tell": 1}}, "HSE06-D3(BJ) against r²SCAN+rVV10": {"on_each_member's_sign": {"agree": 0, "disagree": 0, "too_close_to_tell": 2}, "on_each_pair's_order": {"agree": 0, "disagree": 0, "too_close_to_tell": 1}, "mean_difference": 0.08, "mean_absolute_difference_as_percent_of_the_mean_size": 72.7, "mean_absolute_difference_in_changes_between_members_as_percent_of_their_mean_size": null}, "rev-vdW-DF2 against r²SCAN+rVV10": {"on_each_member's_sign": {"agree": 2, "disagree": 0}, "on_each_pair's_order": {"agree": 0, "disagree": 0, "too_close_to_tell": 1}, "mean_difference": 0.0, "mean_absolute_difference_as_percent_of_the_mean_size": 0.0, "mean_absolute_difference_in_changes_between_members_as_percent_of_their_mean_size": null}, "CCSD(T) on a cluster against r²SCAN+rVV10": {"on_each_member's_sign": {"agree": 0, "disagree": 0, "too_close_to_tell": 2}, "on_each_pair's_order": {"agree": 0, "disagree": 0, "too_close_to_tell": 1}, "mean_difference": 0.09, "mean_absolute_difference_as_percent_of_the_mean_size": 81.8, "mean_absolute_difference_in_changes_between_members_as_percent_of_their_mean_size": null}, "RPBE against r²SCAN+rVV10": {"on_each_member's_sign": {"agree": 0, "disagree": 2}, "on_each_pair's_order": {"agree": 0, "disagree": 0, "too_close_to_tell": 1}, "mean_difference": 0.225, "mean_absolute_difference_as_percent_of_the_mean_size": 204.5, "mean_absolute_difference_in_changes_between_members_as_percent_of_their_mean_size": null}, "ωB97M-V on a cluster against r²SCAN+rVV10": {"on_each_member's_sign": {"agree": 0, "disagree": 0, "too_close_to_tell": 2}, "on_each_pair's_order": {"agree": 0, "disagree": 0, "too_close_to_tell": 1}, "mean_difference": 0.08, "mean_absolute_difference_as_percent_of_the_mean_size": 72.7, "mean_absolute_difference_in_changes_between_members_as_percent_of_their_mean_size": null}}}, {"quantity": "the reaction energy, in eV", "methods_and_checks": ["Plane-wave PAW DFT on slabs in VASP 6.6.1, with no zero-point terms. A learned potential proposed the structures, r²SCAN+rVV10 converged them, and any other method is a single point on those. For five abstractions of H from silanes and germane by H or Br atoms in the gas, whose measured activation energies are 0.03 to 0.22 eV, r²SCAN+rVV10 and HSE06-D3(BJ) gave no barrier, and CCSD(T) on r²SCAN+rVV10's paths was 67% too low, so all missed our mark. The highest step of one atom's removal didn't predict the measured activation energies of eight whole etches of Si and SiO₂, and missed our mark. Three of those, all by halogens or their atoms, had a stage for which no path to a stable product was found, and the other five were off by 0.8 eV on average (about 80%). These checks, and any counts of repeated searches, are from calculations in our DFT code, another code. The quickest 26 of 28 steps that were searched afresh in both codes had the same sort of outcome, though in one a search found only a part of the path. Their r²SCAN+rVV10 barriers and other energies differed by a mean 0.018 eV (under 2%), and by at most 0.05 eV but for two reaction energies (0.13 and 0.28 eV), whose searches probably found different products. The other 2 weren't compared. RPBE has no dispersion term, so can put a state that dispersion binds, as it does a large adsorbed molecule, far too high. The methods' agreement is therefore also counted without it. A value “on a cluster” is a hybrid's on the slab, corrected to the named method on a cluster that is cut from it, and so isn't independent of that hybrid's."], "members": [{"member": "its neighbour", "note": "Its own record lists a doubt.", "r²SCAN+rVV10": 0.35, "CCSD(T) on a cluster": 0.63, "HSE06-D3(BJ)": 0.4, "rev-vdW-DF2": 0.11, "RPBE": 0.3, "ωB97M-V on a cluster": 0.55}, {"member": "the reacting one", "note": "Its own record lists a doubt. It's to the lowest product found, which is at another bond or site than the path. The path's own is +1.74 eV in r²SCAN+rVV10.", "r²SCAN+rVV10": 1.57, "HSE06-D3(BJ)": 1.63, "rev-vdW-DF2": 1.38, "RPBE": 1.37}], "agreement": {"margin": 0.03, "all methods but CCSD(T) on a cluster and RPBE and ωB97M-V on a cluster": {"on_each_member's_sign": {"agree": 2, "disagree": 0}, "on_each_pair's_order": {"agree": 1, "disagree": 0}}, "all methods": {"on_each_member's_sign": {"agree": 2, "disagree": 0}, "on_each_pair's_order": {"agree": 1, "disagree": 0}}, "HSE06-D3(BJ) against r²SCAN+rVV10": {"on_each_member's_sign": {"agree": 2, "disagree": 0}, "on_each_pair's_order": {"agree": 1, "disagree": 0}, "mean_difference": 0.055, "mean_absolute_difference_as_percent_of_the_mean_size": 5.7, "mean_absolute_difference_in_changes_between_members_as_percent_of_their_mean_size": 0.8}, "rev-vdW-DF2 against r²SCAN+rVV10": {"on_each_member's_sign": {"agree": 2, "disagree": 0}, "on_each_pair's_order": {"agree": 1, "disagree": 0}, "mean_difference": -0.215, "mean_absolute_difference_as_percent_of_the_mean_size": 22.4, "mean_absolute_difference_in_changes_between_members_as_percent_of_their_mean_size": 4.1}, "RPBE against r²SCAN+rVV10": {"on_each_member's_sign": {"agree": 2, "disagree": 0}, "on_each_pair's_order": {"agree": 1, "disagree": 0}, "mean_difference": -0.125, "mean_absolute_difference_as_percent_of_the_mean_size": 13.0, "mean_absolute_difference_in_changes_between_members_as_percent_of_their_mean_size": 12.3}}}]}